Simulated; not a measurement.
{"formula": "NdMn2O5", "space_group": "Pbam", "property": "effective masses", "method": {"name": "r²SCAN+U without spin–orbit coupling or phonons, as the bare bands' conductivity masses, averaged over each edge's carriers at 300 K", "program": "Our DFT code and BoltzTraP2 26.3.1"}, "notes": ["A carrier's mass is the harmonic mean over directions.", "The distance to the next band is the least at one k-point, among the states within 0.1 eV of the edge.", "Real 4f levels, which are left out, can lie within the gap, and then take the place of a band edge.", "The moments are held in their order, which a real crystal may have lost at 300 K. Another order, even of nearly the same energy, can halve or double a heavy mass.", "Values are capped at 50 mₑ. A heavier mass is only rough, and the interpolation's noise can make it far too light.", "These masses can depend strongly on the U, and with the same U two codes differed by a quarter in one of our tests. Real carriers in such a crystal may hop as small polarons, which are left out.", "The remaining notes are on the crystal's structure and ground state.", "Nd is calculated as trivalent, with its 4f electrons held in the core, so their moment and levels are left out. Its PAW file is pslibrary's, regenerated with an added f projector that was set by agreement with VASP.", "In our tests on oxides, the gap in r²SCAN with a U missed measured ones by 0.5 eV on average, and was about as often too wide as too narrow.", "r²SCAN+U can choose the wrong magnetic order, or give one to a crystal that really has none."], "caution": "Some of these results are doubtful; see the notes after them.", "values": {"electron_mass_mₑ": 5.6, "electron_masses_by_direction_mₑ": {"along c": 2.1, "along a": 25, "along b": 43}, "electron_density_of_states_mass_mₑ": 5.2, "effective_density_of_conduction_states_at_300_K_per_cm3": 3e+20, "distance_to_the_next_conduction_band_of_its_spin_eV": 0.0, "hole_mass_mₑ": 7.2, "hole_masses_by_direction_mₑ": {"along c": 4.8, "along a": 4.8, "along b": "over 50"}, "hole_density_of_states_mass_mₑ": 7.2, "effective_density_of_valence_states_at_300_K_per_cm3": 4.9e+20, "distance_to_the_next_valence_band_of_its_spin_eV": 0.0}, "structure": {"cell": {"a": 7.518, "b": 8.65, "c": 5.728}, "sites": [["Nd", "4g", 0.1414, 0.3275, 0], ["Mn", "4e", 0, 0, 0.2577], ["Mn", "4h", 0.0888, 0.6492, 0.5], ["O", "4f", 0, 0.5, 0.2781], ["O", "4g", 0.1566, 0.0515, 0], ["O", "4h", 0.1515, 0.0626, 0.5], ["O", "8i", 0.0977, 0.7943, 0.2494]], "relaxed_in": "r²SCAN+U (U = 1.7 eV on Mn)", "starting_structure": "a measured one from the Crystallography Open Database"}, "ground_state": {"method": "r²SCAN+U", "program": "our DFT code", "energy_above_hull_meV_per_atom": 0, "magnetic_order_without_4f_moments": "antiferromagnetic"}, "notes_on_the_results": {"notes": ["Holes: 4.80 mₑ along c, 4.83 along a and 320 along b, with a harmonic mean of 7.17. Their density-of-states mass, with all bands and valleys, is 7.22 mₑ. At the edge's own wavevector, the next band of its spin lies 0.07 eV lower. Among the states within 0.1 eV of the edge, that vertical distance falls to zero.", "The gap of these bands, 1.83 eV, is well under HSE06's, 3.11, but HSE06 can overstate the gaps of such compounds, so either may be the nearer.", "The magnetic cell is twice as large as the crystal's primitive cell. That folds the bands, so the next band can be the same one, brought from another wavevector."], "on_the_method": {"known_error": "We have no test on magnets or on bands as narrow as its electrons' and holes', whose masses depend strongly on the functional and the U, and whose real carriers often hop as small polarons."}}, "run_times": {"this_property": ["Our DFT code, r²SCAN+U single point with band energies, 8 runs (64 atoms, 60 k-points, spin-polarised): from 73 s (bands at 1 k-point) to 13 min (bands at 160 k-points) on 16 vCPUs (AMD EPYC), summing to 54 min.", "BoltzTraP2, band interpolation and Boltzmann transport (64 atoms, 20 bands, 189 irreducible k-points): 7 s on 4 vCPUs (AMD EPYC).", "Together these used 14 vCPU-hours."]}}